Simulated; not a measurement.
{"formula": "InI", "space_group": "Cmcm", "property": "Raman spectrum", "method": {"name": "harmonic modes at Γ, from force constants by displacements in r²SCAN+rVV10, and Born charges and Raman tensors by perturbation theory in r²SCAN, with Placzek's formula for a powder's areas at 532 nm and 300 K, off resonance", "program": "The DFT code, with our own scripts for the modes, their symmetries and their areas", "known_error": "In our tests on 40 insulators, half of 110 measured Raman lines were met within 1.4%, and nine in ten within 7%; the line of largest area was the one that is measured strongest in 8 of 10 crystals (whose spectra we took from memory), and no efficiency was set against a measured one."}, "notes": ["Strongest means of largest area. Widths aren't calculated, and a narrow line may stand taller.", "The values leave out spin–orbit coupling.", "The remaining notes are on the crystal's structure and ground state.", "The gap of a halide in r²SCAN+rVV10 is typically 25 to 35% too narrow, by our tests."], "caution": "Some of these results are doubtful; see the notes after them.", "structure": {"cell": {"a": 4.83, "b": 12.651, "c": 4.713}, "sites": [["In", "4c", 0, 0.0995, 0.25], ["I", "4c", 0, 0.353, 0.25]], "relaxed_in": "r²SCAN+rVV10", "starting_structure": "a measured one from the Crystallography Open Database"}, "values": {"lines_allowed_by_symmetry": 6, "strongest_line_cm-1": 89, "strongest_line_percent_of_area": 57, "strongest_line_efficiency_1e-9_per_cm_per_sr": 9300, "total_efficiency_1e-9_per_cm_per_sr": 16000, "lines": [{"frequency_cm-1": 20, "symmetry": "B1g", "area_percent_of_strongest": null, "kinetic_energy_and_motion": "In 97%"}, {"frequency_cm-1": 43, "symmetry": "B3g", "area_percent_of_strongest": null, "kinetic_energy_and_motion": "In 74%, I 26%"}, {"frequency_cm-1": 59, "symmetry": "Ag", "area_percent_of_strongest": 45, "kinetic_energy_and_motion": "In 52%, I 48%"}, {"frequency_cm-1": 68, "symmetry": "B3g", "area_percent_of_strongest": "<1", "kinetic_energy_and_motion": "I 74%, In 26%"}, {"frequency_cm-1": 69, "symmetry": "B1g", "area_percent_of_strongest": 30, "kinetic_energy_and_motion": "I 97%"}, {"frequency_cm-1": 89, "symmetry": "Ag", "area_percent_of_strongest": 100, "kinetic_energy_and_motion": "I 52%, In 48%"}], "optical_modes_by_where_symmetry_allows_them": {"Raman": "2Ag + 2B1g + 2B3g", "infrared": "B1u + B2u + B3u"}, "mean_electronic_permittivity": 9.1}, "measured": ["Measured: electronic permittivity 7.7."], "ground_state": {"method": "r²SCAN+rVV10", "program": "dft", "energy_above_hull_meV_per_atom": 0, "magnetic_order": "none"}, "notes_on_the_results": {"notes": ["Its lines under 50 cm⁻¹ aren't counted among the strongest, in the shares or in the efficiencies. They lie close to the laser's own line, and their areas go nearly as the inverse square of an unsure frequency. As calculated, and in percent of the strongest line above 50 cm⁻¹, those areas are 18 at 20 and 117 at 43 cm⁻¹.", "With a least direct gap of only 1.40 eV in r²SCAN+rVV10, the Raman strengths are rough, and in our test a gap of 1.2 eV gave ZnO the wrong strongest line. They grow fast as a gap narrows, so any error in the gap shows in them, and a laser of 2.33 eV that is near the real gap, or above it, gives other strengths, by resonance.", "A separate calculation of its harmonic spectrum, by frozen waves, found no imaginary mode at its own wavevectors.", "The remaining notes are on the crystal's structure and ground state.", "Learned potentials relaxed some other structures of this formula and put them higher, and DFT didn't calculate them, so one may still be lower."]}, "run_times": {"this_property": ["r²SCAN+rVV10 finite-difference Γ-point phonons with their ground state (4 atoms, 160 k-points): 14 s on 16 vCPUs (AMD EPYC).", "r²SCAN DFPT permittivity and Born charges with their ground state (4 atoms, 160 k-points, 720-point k-mesh for the density and further k-points of its own for the field's response): 2.4 min on 4 vCPUs (AMD EPYC).", "r²SCAN DFPT Raman tensors and χ⁽²⁾ with their ground state (4 atoms, 5×5×5 k-mesh, 2,366-point k-mesh for the density and further k-points of its own for the field's response): 2.9 min on 16 vCPUs (AMD EPYC).", "Together these used 59 vCPU-minutes."]}}